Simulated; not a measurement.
{"formula": "LuMnF6", "space_group": "I4/mmm", "property": "effective masses", "method": {"name": "r²SCAN+U without spin–orbit coupling or phonons, as the bare bands' conductivity masses, averaged over each edge's carriers at 300 K", "program": "The DFT code and BoltzTraP2 26.3.1", "known_error": "We have no test on magnets, whose masses depend strongly on the functional and the U."}, "notes": ["A carrier's mass is the harmonic mean over directions.", "The distance to the next band is the least at one k-point, among the states within 0.1 eV of the edge.", "Spin–orbit coupling on its heavy atoms can change the masses markedly.", "r²SCAN puts lutetium's filled 4f level too high, so it may form the valence top here or mix into it, where a real crystal's doesn't.", "The moments are held in their order, which a real crystal may have lost at 300 K. Another order, even of nearly the same energy, can halve or double a heavy mass.", "Values are capped at 50 mₑ. A heavier mass is only rough, and the interpolation's noise can make it far too light.", "These masses can depend strongly on the U, and with the same U two codes differed by a quarter in one of our tests. Real carriers in such a crystal may hop as small polarons, which are left out.", "The remaining notes are on the crystal's structure and ground state.", "In our tests on five chlorides and bromides, the gap in r²SCAN with a U was up to 1.5 eV too narrow. We have tested no fluoride, whose gap may be several eV too narrow.", "r²SCAN+U can choose the wrong magnetic order, or give one to a crystal that really has none."], "caution": "Some of these results are doubtful; see the notes after them.", "structure": {"cell": {"a": 5.676, "c": 8.312}, "sites": [["Lu", "2a", 0, 0, 0], ["Mn", "2b", 0, 0, 0.5], ["F", "4e", 0, 0, 0.2517], ["F", "8h", 0.2673, 0.2673, 0]], "relaxed_in": "r²SCAN+U (U = 1.7 eV on Mn)", "starting_structure": "a calculated one from the Alexandria database"}, "values": {"electron_mass_mₑ": 1.7, "electron_masses_by_direction_mₑ": {"in the ab plane": 1.1, "along c": "over 50"}, "electron_density_of_states_mass_mₑ": 4.8, "effective_density_of_conduction_states_at_300_K_per_cm3": 2.7e+20, "distance_to_the_next_conduction_band_of_its_spin_eV": 2.29, "hole_mass_mₑ": 1.4, "hole_masses_by_direction_mₑ": {"in the ab plane": 5.1, "along c": 0.59}, "hole_density_of_states_mass_mₑ": 3.4, "effective_density_of_valence_states_at_300_K_per_cm3": 1.5e+20, "distance_to_the_next_valence_band_of_its_spin_eV": 1.64}, "ground_state": {"method": "r²SCAN+U", "program": "dft", "energy_above_hull_meV_per_atom": 67, "magnetic_order": "antiferromagnetic"}, "notes_on_the_results": {"notes": ["Electrons: 1.12 mₑ in the ab plane and 75000 along c, with a harmonic mean of 1.67. Their density-of-states mass, with all bands and valleys, is 4.82 mₑ. At the edge's own wavevector, the next band of its spin lies 2.37 eV higher. Among the states within 0.1 eV of the edge, that vertical distance falls to about 2.29 eV.", "The gap of these bands, 1.31 eV, is well under HSE06's, 3.22, but HSE06 can overstate the gaps of such compounds, so either may be the nearer.", "The magnetic cell is twice as large as the crystal's primitive cell. That folds the bands, so the next band can be the same one, brought from another wavevector."]}, "run_times": {"this_property": ["r²SCAN+U single point with band energies, 6 runs (16 atoms, 216 k-points, spin-polarised): from 13 s (bands at 1 k-point) to 73 s (bands at 320 k-points) on 16 vCPUs (Intel Xeon), summing to 4.0 min.", "BoltzTraP2, band interpolation and Boltzmann transport (16 atoms, 4 bands, 519 irreducible k-points): 3 s on 4 vCPUs (Intel Xeon).", "Together these used 64 vCPU-minutes."]}}